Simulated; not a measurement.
{"formula": "CaScIn4O8", "space_group": "R3m", "property": "relaxed structure and formation energy", "method": {"name": "r²SCAN", "program": "dft", "known_error": "On oxides and halides in our tests, it missed measured formation enthalpies by 0.07 eV per atom and volumes by 1% on average. Its competing phases and elements may have used any of our builds. Put on one zero, their energies agreed within 0.13 meV per atom in nine of ten, but about one magnetic run in fifty ended in another state."}, "notes": ["A learned potential took the relaxation's first steps, and DFT finished it. No distortion of lower symmetry was looked for, except any that an order of spins or orbitals brings, so the crystal may be unstable against one.", "The hull is built from a list of measured and predicted phases of these elements, in the same method. Most of those were relaxed by a learned potential and then loosely by DFT, which in a few left the potential's cell as it was.", "In our tests the cohesive energies of 22 transition metals missed by 0.4 eV per atom on average, and a compound carries its elements' errors in proportion.", "The states at the Fermi level are averaged over about 0.1 eV.", "A label such as In1 counts that element's sites, in the structure's order.", "Our list of phases has no other structure of this formula, so none was compared."], "values": {"formation_energy_eV_per_atom": -2.282, "energy_above_hull_meV_per_atom": 91, "cohesive_energy_eV_per_atom": 5.03, "band_gap_eV": 0.0, "states_at_fermi_level_per_eV_per_atom": 0.13, "unenhanced_sommerfeld_coefficient_mJ_per_K2_per_mol_of_atoms": 0.3, "density_g_per_cm3": 5.67, "volume_Å3_per_atom": 14.06, "magnetic_order": "none", "dimensions_of_bonding": 3, "is_polar": true, "nearest_neighbours_Å": {"Sc–O": 2.1, "In–O": 2.17, "Ca–O": 2.23}, "neighbours": {"Ca": "4 O (1 at 2.23 and 3 at 2.24 Å) [CaO₄ tetrahedron]", "Sc": "6 O (3 at 2.10 and 3 at 2.21 Å) [ScO₆ octahedron, angles 84 to 95°]", "In1": "4 O (1 at 2.18 and 3 at 2.19 Å) [InO₄ tetrahedron]", "In2": "6 O at 2.17 to 2.23 Å [InO₆ octahedron, angles 81 to 98°]", "O1": "3 In at 2.17 Å and 1 Ca at 2.23 Å", "O2": "4 In (1 at 2.18 and 3 at 2.21 Å)", "O3": "3 In (1 at 2.19 and 2 at 2.23 Å) and 1 Sc at 2.21 Å", "O4": "1 Sc at 2.10 Å, 2 In at 2.20 Å and 1 Ca at 2.24 Å"}, "shortest_distances_of_other_pairs_Å": {"Sc–In": 3.2, "In–In": 3.25, "Ca–In": 3.82, "Ca–Sc": 3.83}, "lowest_mixture_of_other_formulas": [{"formula": "CaIn2O4", "space_group": "Pnma", "share_of_atoms": 0.5, "formation_energy_eV_per_atom": -2.264, "structure_is_by_analogy": true}, {"formula": "In2O3", "space_group": "Ia-3", "share_of_atoms": 0.179, "formation_energy_eV_per_atom": -1.851, "structure_is_from": "the Materials Project"}, {"formula": "Sc2O3", "space_group": "Ia-3", "share_of_atoms": 0.179, "formation_energy_eV_per_atom": -3.857, "structure_is_from": "the Materials Project"}, {"formula": "InO", "space_group": "I4/mmm", "share_of_atoms": 0.143, "formation_energy_eV_per_atom": -1.547, "structure_is_from": "Alexandria"}], "energy_above_that_mixture_meV_per_atom": 91}, "structure": {"cell": {"a": 6.549, "c": 15.896}, "sites": [["Ca", "3a", 0, 0, 0], ["Sc", "3a", 0, 0, 0.3722], ["In", "3a", 0, 0, 0.7507], ["In", "9b", 0.1656, 0.8344, 0.2089], ["O", "3a", 0, 0, 0.1404], ["O", "3a", 0, 0, 0.6135], ["O", "9b", 0.1501, 0.8499, 0.4608], ["O", "9b", 0.188, 0.812, 0.9573]], "relaxed_in": "r²SCAN", "before_relaxation": {"source": "a calculated one from the Alexandria database", "space_group": "R3m", "cell": {"a": 6.628, "c": 16.085}, "sites": [["Ca", "3a", 0, 0, 0], ["Sc", "3a", 0, 0, 0.3716], ["In", "3a", 0, 0, 0.7507], ["In", "9b", 0.1656, 0.8344, 0.2089], ["O", "3a", 0, 0, 0.14], ["O", "3a", 0, 0, 0.6135], ["O", "9b", 0.1499, 0.8501, 0.4604], ["O", "9b", 0.1877, 0.8123, 0.958]]}}, "notes_on_the_results": {"notes": ["Through its 4 O, Ca shares corners with 3 Sc and 9 In. Through its 6 O, Sc shares edges with 6 In, and corners with 3 Ca and 3 In. Through its 4 O, In1 shares corners with 3 Sc and 9 In (In–O–In 120 to 121°). Through its 6 O, In2 shares edges with 2 Sc and 4 In, and corners with 3 Ca and 3 In (In–O–In 120 to 121°).", "The formation energy is relative to fcc Ca, hcp Sc (ferromagnetic in r²SCAN, unlike the real metal; the moments lower that metal by about 40 meV per Sc atom), tetragonal In and O₂ molecules.", "No lower state came from starting with parallel spins.", "Its Fermi level lies about 2.0 eV above a gap of about 1.7 eV, with 1 electron between them for every 14 atoms, and about 0.4 eV below a gap of about 0.6 eV, with 1 hole between them for every 14 atoms."]}, "run_times": {"relaxation_and_ground_state": ["The learned potential PET-MAD, first guess at the structure, which DFT may not use (14 atoms): 12 s on 4 vCPUs (AMD EPYC).", "r²SCAN single point, 5 runs (14 atoms): from 9 s (98 k-points, light settings) to 29 s (8×8×8 k-mesh) on 4 vCPUs (AMD EPYC), summing to 84 s.", "r²SCAN relaxation (14 atoms, 6×6×6 k-mesh, 5 steps): 12 s on 16 vCPUs (AMD EPYC).", "r²SCAN single point with band energies (14 atoms, 6×6×6 k-mesh, bands at 116 k-points): 14 s on 16 vCPUs (AMD EPYC).", "Together these used 13 vCPU-minutes."]}}